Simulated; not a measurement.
{"formula": "Y2MgZn7", "space_group": "P-4m2", "property": "relaxed structure and formation energy", "method": {"name": "r²SCAN", "program": "dft", "known_error": "On alloys and other crystals with few anions or none in our tests, it missed measured formation enthalpies by 0.05 eV per atom and volumes by 1.5% on average. Its competing phases and elements may have used any of our builds. Put on one zero, their energies agreed within 0.13 meV per atom in nine of ten, but about one magnetic run in fifty ended in another state."}, "notes": ["A learned potential took the relaxation's first steps, and DFT finished it. No distortion of lower symmetry was looked for, except any that an order of spins or orbitals brings, so the crystal may be unstable against one.", "The hull is built from a list of measured and predicted phases of these elements, in the same method. Most of those were relaxed by a learned potential and then loosely by DFT, which in a few left the potential's cell as it was.", "In our tests the cohesive energies of 22 transition metals missed by 0.4 eV per atom on average, and a compound carries its elements' errors in proportion.", "The states at the Fermi level are averaged over about 0.1 eV.", "A label such as Zn1 counts that element's sites, in the structure's order.", "The formation energy is relative to hcp Y (ferromagnetic in r²SCAN, unlike the real metal; the moments lower that metal by about 40 meV per Y atom), hcp Mg and hcp Zn.", "Our list of phases has no other structure of this formula, so none was compared."], "structure": {"cell": {"a": 4.088, "c": 11.024}, "sites": [["Y", "2g", 0, 0.5, 0.2652], ["Mg", "1a", 0, 0, 0], ["Zn", "1b", 0.5, 0.5, 0], ["Zn", "1c", 0.5, 0.5, 0.5], ["Zn", "1d", 0, 0, 0.5], ["Zn", "2g", 0, 0.5, 0.6303], ["Zn", "2g", 0, 0.5, 0.849]], "relaxed_in": "r²SCAN", "before_relaxation": {"source": "a calculated one from the Alexandria database", "space_group": "P-4m2", "cell": {"a": 4.12, "c": 11.18}, "sites": [["Y", "2g", 0, 0.5, 0.2657], ["Mg", "1a", 0, 0, 0], ["Zn", "1b", 0.5, 0.5, 0], ["Zn", "1c", 0.5, 0.5, 0.5], ["Zn", "1d", 0, 0, 0.5], ["Zn", "2g", 0, 0.5, 0.6312], ["Zn", "2g", 0, 0.5, 0.8501]]}}, "values": {"formation_energy_eV_per_atom": -0.327, "energy_above_hull_meV_per_atom": 32, "cohesive_energy_eV_per_atom": 2.35, "band_gap_eV": 0.0, "states_at_fermi_level_per_eV_per_atom": 0.53, "unenhanced_sommerfeld_coefficient_mJ_per_K2_per_mol_of_atoms": 1.24, "density_g_per_cm3": 5.95, "volume_Å3_per_atom": 18.42, "magnetic_order": "none", "dimensions_of_bonding": 3, "is_polar": false, "nearest_neighbours_Å": {"Zn–Zn": 2.41, "Mg–Zn": 2.64, "Y–Zn": 3.11}, "neighbours": {"Y": "14 Zn at 3.11 to 3.57 Å and 2 Mg at 3.57 Å", "Mg": "8 Zn (4 at 2.64 and 4 at 2.89 Å) and 4 Y at 3.57 Å", "Zn1": "4 Zn at 2.64 Å, 4 Mg at 2.89 Å and 4 Y at 3.57 Å", "Zn2 and Zn3": "8 Zn (4 at 2.50 and 4 at 2.89 Å) and 4 Y at 3.30 Å [distorted cuboctahedron]", "Zn4": "5 Zn (1 at 2.41 and 4 at 2.50 Å) and 4 Y at 3.11 Å", "Zn5": "3 Zn (1 at 2.41 and 2 at 2.64 Å), 2 Mg at 2.64 Å and 4 Y at 3.15 Å"}, "lowest_mixture_of_other_formulas": [{"formula": "YMgZn5", "space_group": "Pnma", "share_of_atoms": 0.467, "formation_energy_eV_per_atom": -0.318, "structure_is_by_analogy": true}, {"formula": "YZn3", "space_group": "Pnma", "share_of_atoms": 0.4, "formation_energy_eV_per_atom": -0.407, "structure_is_from": "the Materials Project"}, {"formula": "YMgZn2", "space_group": "Fm-3m", "share_of_atoms": 0.133, "formation_energy_eV_per_atom": -0.361, "structure_is_from": "the Materials Project"}], "energy_above_that_mixture_meV_per_atom": 32}, "notes_on_the_results": {"notes": ["No lower state came from starting with parallel or opposed spins."]}, "run_times": {"relaxation_and_ground_state": ["The learned potential PET-MAD, first guess at the structure, which DFT may not use (10 atoms): 14 s on 4 vCPUs (AMD EPYC).", "r²SCAN single point, 8 runs (10 atoms): from 12 s (196 k-points, light settings) to 27 s (196 k-points, spin-polarised, light settings) on 4 vCPUs (AMD EPYC), summing to 2.6 min.", "r²SCAN single point, 4 runs (20 atoms, spin-polarised, light settings): from 9 s (98 k-points) to 16 s (108 k-points) on 16 vCPUs (AMD EPYC), summing to 50 s.", "r²SCAN relaxation (10 atoms, 200 k-points, 4 steps): 24 s on 4 vCPUs (AMD EPYC).", "r²SCAN relaxation (10 atoms, 486 k-points, 6 steps): 13 s on 16 vCPUs (AMD EPYC).", "r²SCAN single point with band energies (10 atoms, 256 k-points, bands at 126 k-points): 10 s on 16 vCPUs (AMD EPYC).", "Together these used 32 vCPU-minutes."]}}